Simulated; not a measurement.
{"formula": "V5NiPd4", "space_group": "P4/mmm", "property": "magnetocrystalline anisotropy and orbital moments", "method": {"name": "r²SCAN with spin–orbit coupling, in the projected form, by second variation, summed by tetrahedra", "program": "dft", "known_error": "On 20 ferromagnetic metals in our tests, given their measured structures and orders, it had the measured easy direction for 16 and the anisotropy constant within a factor of two for 10, but another order can reverse its sign. r²SCAN has no unique form for spins that can tilt. On 60 random magnets with small cells, in the DFT code but with smearing, older PAW data and coarser k-meshes, the spin–orbit part in its multicollinear form, which we trust less, differed from the projected form's by a median of 21%, and had the other sign for 6. In the projected form, second variation came within 10% of self-consistent runs for 56 of the 58 of those that had both."}, "notes": ["In the calculated order, spins are opposed in all of the V1–V1 pairs at 2.69 Å and in all of the V2–V2 pairs at 2.69 Å. An element's sites are numbered as they come in the structure. The real crystal's pattern can be another.", "The anisotropy is for 0 K, and includes the dipolar energy. We haven't tested the orbital moments against measurements.", "The remaining notes are on the crystal's structure and ground state.", "r²SCAN can give a metal moments that are too large, or that the real one lacks, and can choose the wrong order."], "structure": {"cell": {"a": 2.688, "c": 19.038}, "sites": [["V", "1a", 0, 0, 0], ["V", "2g", 0, 0, 0.2051], ["V", "2g", 0, 0, 0.4105], ["Ni", "1d", 0.5, 0.5, 0.5], ["Pd", "2h", 0.5, 0.5, 0.1026], ["Pd", "2h", 0.5, 0.5, 0.3068]], "relaxed_in": "r²SCAN", "starting_structure": "a calculated one from the Alexandria database"}, "values": {"anisotropy_constant_MJ_per_m3": -0.061, "anisotropy_energy_meV_per_magnetic_atom": -0.01, "easy_plane_at_right_angles_to": "c", "direction_is_clear_of_the_k_point_error": true, "orbital_moments_μB": {"spins along c": {"V1": -0.017, "V2": -0.015, "V3": -0.014}, "spins along a": {"V1": -0.009, "V2": -0.009, "V3": -0.009}}}, "ground_state": {"method": "r²SCAN", "program": "dft", "energy_above_hull_meV_per_atom": 56, "magnetic_order": "antiferromagnetic"}, "notes_on_the_results": {"notes": ["Spin–orbit coupling is added to the collinear state by second variation. In r²SCAN the spin moments within atomic spheres are V1 ±1.32, V2 ±1.29, V3 ±1.21 μB.", "The spins lie in the plane at right angles to c. Along c they cost 0.0105 meV per magnetic atom more, so K = −0.061 MJ/m³, to within about 0.010 from the k-points and how they are summed.", "In meV per magnetic atom, the energy along a less that along c is made of −0.0266 from spin–orbit coupling in second variation with smearing, +0.0036 from removing the smearing and +0.0126 from the dipolar fields between the atoms (without a sample's shape). Half the change in each element's spin–orbit energy is V +0.0114, Ni −0.0062, Pd −0.0335. That splits what two elements cause together equally between them, and would add up to the first part if second order were exact.", "Orbital moments are means over a site's atoms, projected on orthogonalised (Löwdin) atomic orbitals, in second variation, and positive where parallel to the atom's spin.", "The dipolar part is summed over the spin density of the run without spin–orbit coupling. It leaves out each atom's field on itself, taking an atom to be all the points that lie nearest to it. With touching spheres as the atoms, it would be +0.0130 meV per magnetic atom, in place of +0.0126.", "In its projected form, r²SCAN sees the spin density only along the direction that is being tested, so a tilt of the spins away from that direction has no exchange field.", "The finest k-mesh has 1,296 points. The directions' energies are summed on it by tetrahedra, which have no smearing but converge more slowly with the k-mesh. The density, the spin and orbital moments and the elements' shares have a Gaussian smearing of 0.1 eV. The PAW data and the cutoff, of 528 eV, are the defaults of the DFT code."]}, "run_times": {"this_property": ["r²SCAN single point (20 atoms, 162 k-points, spin-polarised): 62 s on 8 vCPUs (Intel Xeon).", "NumPy and SciPy, dipolar sum over the spin density: 16 s on 8 vCPUs (Intel Xeon).", "r²SCAN single point with force-theorem magnetic anisotropy, continued from the converged state, 2 runs (20 atoms, 162 k-points, spin-polarised): 4.3 min and 13 min (1,296-point k-mesh for the non-self-consistent bands) on 8 vCPUs (Intel Xeon).", "Together these used 2.4 vCPU-hours."]}}